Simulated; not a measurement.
{"formula": "Ba3Lu4O9", "space_group": "R3", "property": "point defect", "of": {"defect": "Ba vacancy", "site": ["Ba", "3a", 0, 0, 0.5829]}, "method": {"name": "r²SCAN supercell at one k-point, searched from several starting structures in PBEsol, corrected for its size, and set against HSE06's band edges", "program": "VASP 6.6.1, with our DFT code for the band edges and the permittivity, and pydefect 0.10.1 for the correction", "known_error": "This sort of defect wasn't checked systematically, but donors' levels deeper than 0.1 eV were 0.4 eV from measured ones on average, and anion vacancies' 0.6 eV; formation energies were 0.5 eV off for Schottky and Frenkel pairs, nearly all in halides, and a like calculation of neutral oxygen vacancies was 0.8 eV off."}, "notes": ["Only the nearest neighbours are listed, so longer bonds may be left out. An element's sites are numbered in the order in which the structure lists them.", "The remaining notes are on the crystal's structure and ground state.", "The gap in r²SCAN is typically 20 to 30% too narrow, by our tests."], "caution": "Some of these results are doubtful; see the notes after them.", "values": {"stable_charges": null, "transition_levels": null, "formation_energy_with_fermi_level_at_valence_band_top_eV": null, "formation_energy_with_fermi_level_in_mid_gap_eV": null}, "structure": {"cell": {"a": 5.999, "c": 24.866}, "sites": [["Ba", "3a", 0, 0, 0], ["Ba", "3a", 0, 0, 0.1617], ["Ba", "3a", 0, 0, 0.5829], ["Lu", "3a", 0, 0, 0.2987], ["Lu", "3a", 0, 0, 0.4233], ["Lu", "3a", 0, 0, 0.7373], ["Lu", "3a", 0, 0, 0.8623], ["O", "9b", 0.0009, 0.5412, 0.5808], ["O", "9b", 0.0137, 0.443, 0.0247], ["O", "9b", 0.1134, 0.7646, 0.4683]], "relaxed_in": "r²SCAN", "starting_structure": "a calculated one from the Materials Project"}, "ground_state": {"method": "r²SCAN", "program": "our DFT code", "energy_above_hull_meV_per_atom": 0, "magnetic_order": "none"}, "notes_on_the_results": {"notes": ["Charges from +2 to −2 were calculated, in a supercell of 64 atoms whose images lie 10.8 Å apart. There, at one mean-value k-point, away from Γ, VASP relaxed 80 defect structures with PBEsol, and then, with r²SCAN, the best at each charge that the defect held. A relaxation stops, often at its first step in the second functional, once it is predicted to gain under 4 meV more in the first or 8 meV in the second, and that gain is counted. One that runs out of steps may have up to 50 meV left. The size correction (after Kumagai and Oba) uses a static permittivity of 19 to 45 by axis. Each of three sites of Ba had its own search through the charges. The numbers here are for the site Ba3, on which the defect costs least in PBEsol at a charge of −2.", "The band edges are HSE06's, by our DFT code, 5.0 eV apart. Aligned by the mean electrostatic potential, HSE06's valence-band top lies 0.93 eV below r²SCAN's, and its conduction-band bottom 0.14 eV above r²SCAN's, whose gap is 3.92 eV with the supercell's settings. Unless it is said below, a deep level stays put while those edges move, so its depth changes by that edge's shift.", "The defect's levels aren't settled, since r²SCAN puts Lu's 4f levels so high that they make much of the valence-band top, and would take a hole that belongs elsewhere.", "What follows is what came out all the same, and none of it is settled. As the Fermi level rises through the gap, the defect's charge goes from +2 to −1, then −2. (+2/−1) isn't settled: at a charge of +1, its electron might trap itself in so polar a crystal, and no distortion that would trap it was calculated. Whatever that state's energy, the charges +2 and 0 cross 0.24 eV above the valence-band top and 4.76 eV below the conduction-band bottom. (−1/−2) lies 0.66 eV above the valence-band top and 4.33 eV below the conduction-band bottom: its hole traps itself on a pair of O that were 2.82 Å apart. That comes from the closed shell's own orbital, counted from the band edge, which avoids the self-interaction that spreads such a carrier. This level moves with that edge, so HSE06's shift is no part of its depth. In our tests a carrier that spreads this far over its neighbours came out 0.2 to 0.3 eV too deep in a cell of the usual size.", "At a charge of −2, its 9 nearest O (at first 2.76 to 3.27 Å away) move by up to 0.4 Å outwards. At a charge of +2, one O atom nearby moves 2.1 Å towards the site, and then has 2 O at 1.48 to 1.52 Å. At a charge of −1 the defect has the trapped hole. It is shared by two O, which close from 2.82 to 2.62 Å and hold 28% and 24% of its orbital.", "At a charge of 0 it can rearrange, but the best such structure that was found misses being stable by 0.00 eV where it comes nearest: one O atom nearby moves 1.0 Å towards the site, and then has 1 O at 1.53 Å, while 2 other O atoms move 0.5 to 0.8 Å.", "Formation energy, not settled: 0.11 eV with the Fermi level in mid-gap (3.74 eV at the valence-band top and −4.89 eV at the conduction-band bottom), under the conditions of growth that favour the defect most, with a chemical potential, counted from the element at 0 K, of −4.62 eV for Ba, in equilibrium with O₂ gas at 1000 K and 1 bar and solid BaLu₂O₄ from the Materials Project. Under the conditions that favour it least, it costs 4.62 eV more. Where the energy is below zero, the defect would form until it had moved the Fermi level.", "At a charge of −1 the defect can capture an electron from the conduction-band bottom, which frees 4.33 eV. Its luminescence isn't settled, since its levels aren't, so these numbers are only for information. The atoms then move, by 3.2 amu^½ Å in mass-weighted distance, and give 0.67 eV to phonons, so the emission peaks at 3.66 eV. Of that relaxation, 0.33 eV is the correction for the cell's size, mostly for the ions' polarisation beyond it. The motion and its forces are only those within the cell. By the forces that set off that motion, the phonons' mean energy is 47 meV, and so the Huang–Rhys factor is 14. That makes the band 0.42 eV wide at half its height in the cold, and 0.49 eV at 300 K. The two states' parabolas cross 5.0 eV up, which is the classical barrier to capture without light. Any error in HSE06's gap passes into these energies.", "At a charge of +2 at least one starting structure didn't settle, or rearranged the whole cell, and is left out. At a charge of 0 or above, the vacancy's holes can bond the anions around it in many ways. So further starting structures brought those anions together, or moved one towards the empty site. The most promising new structures, if any, were also relaxed in r²SCAN, and count where it finds them clearly lower. A still lower one isn't ruled out.", "The levels on the other sites are only for information, and are from r²SCAN's energies, counted from HSE06's valence-band top. On Ba2 it costs 0.02 eV more in mid-gap, and has (+2/0) unsettled at 0.49 eV; (0/−1) unsettled at 0.55 eV; (−1/−2) at 0.82 eV, though that isn't settled. On Ba1 it costs 0.16 eV more in mid-gap, and has (+2/0) unsettled at 0.43 eV; (0/−1) unsettled at 0.47 eV; (−1/−2) at 0.82 eV, though that isn't settled. On Ba2 the levels aren't settled, since r²SCAN puts Lu's 4f levels so high that they make much of the valence-band top, and would take a hole that belongs elsewhere. On Ba1 the levels aren't settled, since at a charge of 0 the whole cell rearranged. Started from the same rearrangement, the perfect supercell gains nothing that matters in PBEsol, so the rearrangement is the defect's own, and reaches too far for this cell. So a lower state on another site may have been missed.", "These further numbers aren't settled. With a calculated band mass of 0.51 free-electron masses, a hydrogen-like model would bind the electron at a charge of +1 by roughly 0.042 eV."]}, "run_times": {"this_property": ["Our DFT code, r²SCAN single point (16 atoms, 49 k-points): 20 s on 4 vCPUs (Intel Xeon Platinum 8124M).", "Our DFT code, HSE06 single point with band energies (16 atoms, 25 k-points, bands at 5 k-points): 68 s on 16 vCPUs (AMD EPYC).", "Our DFT code, r²SCAN single point with band energies (16 atoms, 81 k-points, bands at 4 k-points): 38 s on 4 vCPUs (Intel Xeon Platinum 8175M).", "Our DFT code, r²SCAN DFPT Γ-point phonons, permittivity and Born charges with their ground state (16 atoms, 49 k-points, further k-points of its own for the field's response): 44 s on 16 vCPUs (AMD EPYC).", "pydefect, finite-size charge corrections, 87 runs: 1 to 5 s each on 4 vCPUs, summing to 3.4 min.", "Its runs, timed or not, include those on the perfect crystal, and any on an element, but not those behind its hull of competing phases."]}}